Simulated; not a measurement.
{"formula": "BaSn(OH)6", "space_group": "P2_1/c", "property": "Bader charges", "method": {"name": "r²SCAN, with Bader's analysis of the density", "program": "our DFT code", "known_error": "In our tests on over 100 crystals, our DFT code's and VASP's mean charges of an element differed by 0.01 e in the median, and by about 0.3 e at most, in perchlorates, where our DFT code's match a calculation with all the electrons."}, "notes": ["Sites are numbered by element in the order of the structure's list, and are given only where an element's atoms differ by 0.05 e or more.", "A Bader charge is not an oxidation state: in a salt it's usually smaller, and in an alloy it also counts how the atoms share the space.", "Our own script averages the atoms' charges, and gives any maximum of the density on a bond between two like atoms of a non-metal or metalloid to those atoms.", "The values leave out spin–orbit coupling.", "The remaining notes are on the crystal's structure and ground state.", "The gap in r²SCAN is typically 20 to 30% too narrow, by our tests."], "structure": {"cell": {"a": 9.361, "b": 6.38, "c": 11.023, "beta": 118.27}, "sites": [["Ba", "4e", 0.1792, 0.0036, 0.7174], ["Sn", "2a", 0, 0, 0], ["Sn", "2d", 0.5, 0, 0.5], ["O", "4e", 0.0432, 0.5965, 0.693], ["O", "4e", 0.0901, 0.7123, 0.9807], ["O", "4e", 0.2213, 0.1486, 0.0818], ["O", "4e", 0.2873, 0.1585, 0.3944], ["O", "4e", 0.3726, 0.717, 0.455], ["O", "4e", 0.4946, 0.0214, 0.6886], ["H", "4e", 0.1309, 0.512, 0.7635], ["H", "4e", 0.1848, 0.7289, 0.9663], ["H", "4e", 0.261, 0.2211, 0.4632], ["H", "4e", 0.3088, 0.0713, 0.1569], ["H", "4e", 0.4241, 0.6223, 0.5319], ["H", "4e", 0.4904, 0.1696, 0.7051]], "relaxed_in": "r²SCAN", "starting_structure": "a measured one from the Crystallography Open Database"}, "values": {"mean_charges_e": {"Ba": 1.68, "Sn": 2.59, "O": -1.3, "H": 0.59}, "charges_of_unlike_sites_e": {"O1": -1.32, "O2": -1.33, "O3": -1.31, "O4": -1.31, "O5": -1.27, "O6": -1.27, "H1": 0.61, "H2": 0.61, "H3": 0.62, "H4": 0.6, "H5": 0.56, "H6": 0.56}, "mean_basin_volumes_Å3": {"Ba": 24.7, "Sn": 10.0, "O": 16.2, "H": 2.2}}, "ground_state": {"method": "r²SCAN", "program": "our DFT code", "energy_above_hull_meV_per_atom": 0, "magnetic_order": "none"}, "run_times": {"this_property": ["Our DFT code, r²SCAN single point with Bader charges (56 atoms, 72 k-points): 16 s on 16 vCPUs (AMD EPYC)."]}}